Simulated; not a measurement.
{"film": "TiAl", "face": "γ-TiAl(110)", "precursor": "TiBr4", "co_reactants": ["AlH3(N(CH3)3)"], "about": "A calculated cycle of thermal atomic layer deposition (ALD), in growth on one face of the film itself, so it says nothing of nucleation on another material. Its values are calculated, and use a measurement only where they say so. The precursor and the process may never have been tried, and volatility wasn't calculated. * marks an adsorbed species, (g) a gas and (s) a solid. Formulas show which atoms are joined, and no multiple bonds.", "caveat": "In rev-vdW-DF2's tests of this slab with Cl, CO and an adatom, a finer k-mesh than the energies' moved an energy of adsorption by up to 0.02 eV (1.3%), a wider cell (where the site was the same) by 0.02 eV (1.4%), and more held layers by 0.09 eV (6.0%), where the percentages are of those energies' mean size. The film is taken to be this form of the crystal, though it may grow in another, or be amorphous. The clean slab has no moment in rev-vdW-DF2, but r²SCAN+rVV10 has a magnetic state that is 5 meV an atom lower, which isn't used.", "series": ["Thermal ALD on γ-TiAl(110) with AlH3(N(CH3)3), in which the metal's precursor changes", "Thermal ALD on γ-TiAl(110) from TiBr4, in which the co-reactant changes", "Thermal ALD from TiBr4 and AlH3(N(CH3)3), in which the film or its face changes"], "conditions": "TiBr4 at 10 Pa for 2 s, then AlH3(N(CH3)3) at 100 Pa for 10 s, each followed by 5 s in vacuum.", "method": {"slab": "The slab was cut from the crystal at rev-vdW-DF2's lattice (a = 2.808, c = 4.064 Å), and is 8.4 Å thick, with its lowest 57% of atoms held and Al outermost. Its indices are those of the usual four-atom cell, whose a is √2 times that one. In rev-vdW-DF2 it had the lowest surface energy, by only 1 to 3%, of 8 endings of 5 low-index faces that aren't polar, each in its smallest cell, at chemical potentials midway between those of the film's equilibria with its two neighbouring solids.", "dft": "Plane-wave PAW DFT in our DFT code. Each adsorbed fragment and each step was calculated alone on a slab about 11 to 14 Å wide. Learned potentials proposed poses and paths, and rev-vdW-DF2 gave the structures and the adsorbates' harmonic vibrations. r²SCAN+rVV10, optB88-vdW and RPBE are single points on those. optB88-vdW is close kin to rev-vdW-DF2, so their agreement shows little. RPBE has no dispersion, and can leave a molecule unbound on those structures, which acts as a false barrier to its landing, so its kinetics means little for bulky precursors. r²SCAN+rVV10 would make this slab a magnet, so for states with a moment it ran without spin, and rev-vdW-DF2's change with spin was added. ", "network": "The steps were listed by rule: the loss of each ligand, the scissions of small fragments, chosen transfers of H and of ligands, and the ways to volatile products. A step outside that list may be faster. A metal complex or silane that any of our cycles doses is taken only in the pose in which it lands, even where a step makes it on the face. Some have a form that is lower by 0.2 to about 2 eV, so such a step can be far too slow. A larger ligand breaks down only by the one or two routes that a rough search with the learned potential PET-MAD found easiest, and takes H in one order. That choice matters: for one Ru precursor, adding other cycles' carbon fragments cut the growth 7 to 600 times, and the precursor's own deposition thousands of times. The co-reactant by itself runs on all this cycle's steps, which depend on the precursor's ligands, so its own deposit, and whether growth counts as self-limited, can differ greatly between cycles on one face.", "rates": "Harmonic transition-state theory, on the adsorbates' own modes less a saddle's lowest, with those under 50 cm⁻¹ raised to that, and ideal gases with their full entropy. There's no tunnelling, and equivalent paths count once. Diffusion and a molecule's landing in its adsorbed state are assumed to have no barrier. An atom joins or leaves a solid, with no barrier, as a bare adatom. On a flat face a lone one usually lies well above the solid, so the last ligand may leave more easily at a real step or island. A metal atom can also do so with one of the face's O, as at a kink, and in a further run with one halogen. Either can give etching, which may or may not be real. Where DFT's layers of a compound film's own elements, or of Al or Zn, gather into islands, atoms also pass straight between those and the solids, which can speed etching as well as growth, though a step's values are a lone adatom's. Other atoms first have to leave theirs.", "simulation": "Our own mean-field rate equations, with 15 sites a nm² and nothing fitted to measurements, ran from the clean face for up to 100 cycles. Residues can go on building up for thousands, so even a growth that isn't marked as still changing may later fall, or stop. By-products never return, one with a metal, Si or B but no C or H leaves no faster than its vapour pressure in that functional allows (where it isn't also a reactant, and the calculated solids and 100 Pa of O2 can make it up; RPBE's is often many powers of ten above the others', and can give false etching), and the face keeps its structure. In a cycle, residues stay on top and block the face, and a solid that their chemical potentials favour is only noted. The precursor was also run by itself, on the steps that all its cycles on this face share, and once more with its metal's carbides, nitrides, oxides and phosphides free to grow and one atomic layer of the film within reach. Any carbon of its own can also become graphite, with no barrier, in a third such run, and in no other. In those three its own O, and its N except on a nitride, are crowded as its other fragments are. No other solid has a surface of its own, so the model can miss the growth of an oxide that ends a real window. The cycles ended sooner only where they repeated exactly, or were very slow to integrate. Any others are marked as still changing if their deposit varied by over 5% plus 0.005 atoms a nm² in the last 30, unless they swing. A swing's mean can depend on the time steps. The metal and each calculated compound of the film's two elements can grow, with no barrier to nucleation or to mixing, though a bare metal atom reaches a compound only through its pure solid, and one atomic layer of the earlier film can react in each cycle, or in the whole of a reactant's run by itself. Many windows rest on that depth. Bare foreign adatoms that are under 1e-20 a site name no solid, unless the face also holds islands of them, or bare carbon chains.", "crowding": "A fragment's binding weakens as in DFT's layers of it, or of one with the same two or more atoms other than H, and steeply beyond the densest, which a small cell can make too sharp for a large ligand. Any other, and NH3, is raised by the layer's spreading pressure times its van der Waals footprint, and if it's volatile by at most its binding. Any attraction in DFT's layers is left out, unless single atoms gather into islands. A gas with a calculated vapour pressure counts as volatile above 1e-4 Pa, a sharp switch that can itself start or stop the growth. Only this cycle's own layers lend their curves, so another cycle on this face may crowd the same fragment differently. A molecule that may lie on top of the layer takes almost no room, so one that evaporates slowly can pile up past a layer. A metal complex's saddle is raised as its reactants are, and any other by the mean of its two sides. There are no hydrogen bonds between unlike species, so NH3 and H2O are hindered too much. In 5678 of our rev-vdW-DF2 calculations of a fragment or a saddle in a layer of another, made after this rule was chosen, the mean rise was 0.52 eV, and 0.80 eV by this rule, whose mean error was 0.50 eV (77% of the rises' mean size). 40% of those layers were of O, CO, Cl or F, and 75% on pure metals. A full layer can jam, since a step's products need their whole size in it, which can give a false lack of growth. Growth can be very sensitive to those sizes: making one residue 7% smaller cut one cycle's a hundredfold, and giving fragments that differ only in H their own sizes, in place of one, moved some onsets by over 200 K, in several functionals alike. The model also assumes that H crowds only H, that bare metal atoms crowd only each other, that a co-reactant's own O, N, halogen, Si, B, Al or Zn species crowd only each other (but for O beside a halide or oxide precursor), and that all the rest crowd each other. In DFT's layers those groups do crowd each other. The assumption stands in for a real layer's defects and for reactions on top of it, so the groups' amounts can add up to more than a real face holds. One further run has a single group. Where a layer was calculated in two cells, and its lone fragment binds more strongly in the wider one than in the narrower, that gain is left out, as is any smaller repulsion. Once off its Al, the alane's amine is crowded with the precursor's residues, on its own layer's curve, but is raised by at most its binding."}, "checks_against_measurements": ["This model missed our pass mark against published processes (70% of each outcome right, and temperatures within 50 K, better than guessing their median and 75% in order). So did an earlier version, whose cases guided its changes. It ran at its own doses, on flat faces, and is fitted to no case, but wasn't built blind to any. Growth counted, self-limited or not, at any temperature that the paper tried, unless one foreign solid stayed favoured. The figures are rev-vdW-DF2's. Its new cases are too few for a pass. Of 6 processes that grew the metal, it grew it in 3, but all of those are just old cases with one more dose. In 6 that grew an oxide or a nitride, it grew no metal, but nothing else either. For 7 precursors, its temperatures of decomposition were a mean 219 K from the published ones (42% of the absolute temperature; +162 K with its sign), or 120 K (23%; +40 K) if their carbon can become graphite, against 85 K for guessing their median. Many of the published ones are only upper bounds, and one is disputed. On the old cases, which are no test of the changes, it grew the metal in 19 of the 24 that did (RPBE in 4, and rev-vdW-DF2 in 2 if every adsorbate crowds every other), and wrongly in 3 of the 11 that didn't. It was off by 78 K (16%; +58 K) in 18 lowest reported temperatures of growth, against 47 K for guessing, and by 267 K (50%; +255 K) in 8 of decomposition, or 126 K (24%; +37 K) with graphite, against 86 K. Temperatures outside 50 to 650 °C count as those ends, and without graphite 9 of the 15 precursors didn't decompose below 650 °C. Most of the processes that grew the metal burn the ligands of Ru, Rh or Ir, and none confirms the model's growth from a chloride, or of a silicide or an aluminide.", "Against the tabulated enthalpies of 26 whole reactions of 12 precursors (halides, carbonyls and RuO₄), for each molecule of precursor, the mean absolute error was 1.57 eV (47% of the mean size) in rev-vdW-DF2, 1.59 (47%) in r²SCAN+rVV10, 1.94 (57%) in optB88-vdW and 1.76 (52%) in RPBE. Every one was too far uphill in every method, so the methods' spread doesn't show this error. VASP repeated three of them in all but RPBE, and was a further 0.05 to 0.36 eV uphill (2% to 13% of the error). In rev-vdW-DF2, 93 differences between them of over 0.3 eV (5.1 on average) were 15% off, and 95% had the right sign. So rev-vdW-DF2 missed our pass mark (0.5 eV and 15%). For 3 that burn two precursors' ligands, the mean absolute error was 5.53 eV (8.9% of the mean size) in rev-vdW-DF2, 4.46 (7.1%) in r²SCAN+rVV10, 5.67 (9.1%) in optB88-vdW and 4.88 (7.8%) in RPBE. So rev-vdW-DF2 missed our pass mark (the same).", "Against 15 barriers of small molecules on Ru, Rh, Ir and NiAl, derived from measurements (three are those of functionals that match molecular beams, one of them RPBE), the mean absolute error was 0.41 eV (46% of the mean size) in rev-vdW-DF2, 0.50 (55%) in r²SCAN+rVV10, 0.35 (39%) in optB88-vdW and 0.16 (18%) in RPBE. On average rev-vdW-DF2 put the 7 from the gas 0.56 eV (77%) too low, the 5 splittings on the surface 0.29 eV (31%) too low and the 3 recombinations 0.28 eV (22%) too high. In rev-vdW-DF2, 29 differences between them of over 0.2 eV (0.87 on average) were 58% off, and 86% had the right sign. So rev-vdW-DF2 missed our pass mark (0.2 eV and 25%, with differences under 50% off and 85% right in sign). RPBE met it. Trends between faces are barely tested. No measured case had a halogen, a precursor or a large ligand, or was on Mo or a silicide.", "Against 9 binding energies of H, O and small molecules on Ru, Rh and Ir, derived from measurements, the mean absolute error was 0.33 eV (29% of the mean size) in rev-vdW-DF2, 0.49 (43%) in r²SCAN+rVV10, 0.33 (29%) in optB88-vdW and 0.29 (25%) in RPBE. In rev-vdW-DF2, all of them were too strong. RPBE's error is mostly that of NH₃ and two alkanes, which it binds too weakly or not at all. In rev-vdW-DF2, 7 differences between them of over 0.2 eV (0.61 on average) were 25% off, and 100% had the right sign. So rev-vdW-DF2 missed our pass mark (0.2 eV and 25%, with differences under 50% off and 85% right in sign). Trends between faces are barely tested. No measured case had a halogen, a precursor or a large ligand, or was on Mo or a compound."], "this_network": {"fragments": 64, "steps": {"with a saddle": 98, "with no saddle on their lowest proposed path": 2, "with an estimated top": 3, "dropped, since a fragment of theirs falls apart by itself": 1}, "layers": 15}, "how_steps_are_given": "Each functional's list is the reaction energy and the barrier (electronic, in eV), and log10 of the rate constant per second at 200, 300 and 400 °C. All are for the bare face, and count from reactants that lie apart, so crowding changes them. A rate is the constant times each reactant's coverage, and a landing's is for one site at its dose's pressure. The bonds and the prefactor are rev-vdW-DF2's, and the prefactor goes with the electronic barrier at 300 °C. The lists of fastest steps rank only scissions, chosen transfers and desorption, and not additions or most other reverse steps, which may be faster.", "cycle": {"simulation": "rev-vdW-DF2's at 150 °C", "outcome": "the cycles deposit an excess of the co-reactant's metal, off the film's composition; the co-reactant by itself, from the clean face, goes on depositing its own metal", "its last cycle's balance for each Ti atom, to two figures, without traces but with side reactions, which an endless supply of gas can make huge": "1400 AlH3(N(CH3)3)(g) + 1.1 TiBr4(g) → 0.99 Al3Ti(s) + 1000 Al(s) + 0.14 TiBr3(g) + 0.064 AlHBr2(g) + 4 AlH2Br(g) + 360 AlH3(g) + 1400 N(CH3)3(g) + 1500 H2(g)", "route": "One closed route along that cycle's net flows, for one unit of Al3Ti. Others run beside it, so its net reaction needn't be the balance.", "net": {"reaction": "7 AlH3(N(CH3)3)(g) + TiBr4(g) → Al3Ti(s) + 4 AlH2Br(g) + 7 N(CH3)3(g) + 13/2 H2(g)", "electronic energy, and free energy at 200, 300 and 400 °C with each gas at 1 bar, in eV": {"rev-vdW-DF2": [2.73, -3.81, -5.04, -6.28], "r²SCAN+rVV10": [3.24, -3.3, -4.53, -5.77], "optB88-vdW": [3.63, -2.9, -4.14, -5.37], "RPBE": [0.91, -5.62, -6.86, -8.09]}, "agreement": "The functionals agree on the sign at 300 °C, where they differ by up to 2.72 eV, or 53% of its mean size.", "by_other_methods": {"about": "Enthalpy at 298 K, partly from measurement. The gases and the solid's free atoms are in each method, in Gaussians, with rev-vdW-DF2's vibrations. The atoms condense by their elements' measured enthalpies of sublimation (CRC Handbook, 2000), and a compound forms from its elements in rev-vdW-DF2. It has no spin–orbit coupling, whose lowering of a heavy atom would put deposition further downhill. No rate or simulation uses it. Against the tabulated enthalpies of 12 reductions of gaseous halides and oxides by H₂, the mean absolute error was 0.46 eV (20% of the mean size) in ωB97M-V, 0.55 (23%) in ωB97M(2) and 0.35 (15%) in CCSD(T). So ωB97M-V missed our pass mark (0.5 eV and 15%). On the 26 reactions by which the slabs' methods were checked, the mean absolute error was 0.72 eV (21% of the mean size) in ωB97M-V, 0.85 (25%) in ωB97M(2) and 0.32 (9.4%) in CCSD(T). On the 3 that burn ligands, the mean absolute error was 1.68 eV (2.7% of the mean size) in ωB97M-V, 1.68 (2.7%) in ωB97M(2) and 0.32 (2.1%) in CCSD(T) (on the 1 that gave a value). No scored case had Rh or Ir.", "enthalpy_at_25_°C_eV": {"CCSD(T)": 2.59, "ωB97M-V": 2.02, "ωB97M(2)": 2.77}}}, "doses": [{"dose": "TiBr4", "sum": "TiBr4(g) + 2 AlH* → TiBr2* + 2 AlBr* + 2 H*", "steps": [{"step": "TiBr4(g) → TiBr4*", "rev-vdW-DF2": [-2.39, 0.0, 3.6, 3.6, 3.5], "r²SCAN+rVV10": [-2.56, 0.0, 3.6, 3.6, 3.5], "optB88-vdW": [-2.42, 0.0, 3.6, 3.6, 3.5], "RPBE": [-1.18, 0.0, 3.6, 3.6, 3.5]}, {"step": "TiBr4* → TiBr3* + Br*", "rev-vdW-DF2": [0.27, 0.38, 9.0, 9.7, 10.2], "r²SCAN+rVV10": [0.34, 0.44, 8.4, 9.2, 9.8], "optB88-vdW": [0.27, 0.37, 9.1, 9.8, 10.3], "RPBE": [0.1, 0.29, 9.9, 10.5, 10.9], "bonds_at_the_saddle": "Ti–Br 4.35 Å", "log10_prefactor": 13.0}, {"step": "TiBr3* → TiBr2* + Br*", "rev-vdW-DF2": [0.26, 0.35, 8.8, 9.4, 9.9], "r²SCAN+rVV10": [0.3, 0.4, 8.2, 9.0, 9.5], "optB88-vdW": [0.25, 0.32, 9.1, 9.7, 10.1], "RPBE": [0.16, 0.23, 10.1, 10.5, 10.8], "bonds_at_the_saddle": "Ti–Br 4.32 Å", "log10_prefactor": 12.5}, {"step": "AlH* + Br* → AlHBr*", "times": "2", "rev-vdW-DF2": [-0.12, 0.06, 11.5, 11.6, 11.7], "r²SCAN+rVV10": [-0.19, 0.08, 11.3, 11.5, 11.6], "optB88-vdW": [-0.13, 0.05, 11.6, 11.7, 11.8], "RPBE": [-0.21, 0.06, 11.5, 11.7, 11.7], "bonds_at_the_saddle": "Al–Br 3.27 Å", "log10_prefactor": 12.2}, {"step": "AlHBr* → AlBr* + H*", "times": "2", "note": "Its lowest proposed path had no saddle. Any further barrier is the height of a pose on that path over the lowest one.", "rev-vdW-DF2": [-0.51, 0.06, 12.9, 13.1, 13.1], "r²SCAN+rVV10": [-0.55, 0.09, 12.6, 12.8, 13.0], "optB88-vdW": [-0.47, 0.1, 12.5, 12.7, 12.9], "RPBE": [-0.42, 0.15, 12.0, 12.3, 12.5], "log10_prefactor": 13.6}]}, {"dose": "AlH3(N(CH3)3)", "sum": "7 AlH3(N(CH3)3)(g) + TiBr2* + 2 AlBr* + 2 H* → Al3Ti(s) + 4 AlH2Br(g) + 2 AlH* + 7 N(CH3)3(g) + 13/2 H2(g)", "steps": [{"step": "AlH3(N(CH3)3)(g) → AlH3(N(CH3)3)*", "times": "7", "rev-vdW-DF2": [-1.9, 0.0, 4.9, 4.9, 4.9], "r²SCAN+rVV10": [-2.16, 0.0, 4.9, 4.9, 4.9], "optB88-vdW": [-1.82, 0.0, 4.9, 4.9, 4.9], "RPBE": [-1.03, 0.0, 4.9, 4.9, 4.9]}, {"step": "AlH3(N(CH3)3)* → AlH2(N(CH3)3)* + H*", "times": "7", "rev-vdW-DF2": [-0.25, 0.22, 11.3, 11.6, 11.8], "r²SCAN+rVV10": [-0.3, 0.23, 11.2, 11.5, 11.8], "optB88-vdW": [-0.24, 0.28, 10.7, 11.1, 11.4], "RPBE": [-0.29, 0.3, 10.4, 10.9, 11.3], "bonds_at_the_saddle": "Al–H 2.28 Å", "log10_prefactor": 13.5}, {"step": "AlH2(N(CH3)3)* → AlH2* + N(CH3)3*", "times": "7", "rev-vdW-DF2": [0.06, 0.57, 7.6, 8.6, 9.4], "r²SCAN+rVV10": [0.14, 0.71, 6.1, 7.4, 8.3], "optB88-vdW": [0.05, 0.54, 7.9, 8.9, 9.6], "RPBE": [0.09, 0.47, 8.6, 9.5, 10.1], "bonds_at_the_saddle": "Al–N 3.04 Å", "log10_prefactor": 13.6}, {"step": "N(CH3)3* → N(CH3)3(g)", "times": "7", "rev-vdW-DF2": [1.06, 1.06, 6.4, 8.1, 9.3], "r²SCAN+rVV10": [1.15, 1.15, 5.4, 7.3, 8.6], "optB88-vdW": [1.12, 1.12, 5.8, 7.6, 8.9], "RPBE": [0.32, 0.32, 13.0, 13.1, 13.1], "log10_prefactor": 17.4}, {"step": "TiBr2* → TiBr* + Br*", "rev-vdW-DF2": [0.72, 0.82, 3.6, 5.2, 6.3], "r²SCAN+rVV10": [0.85, 0.96, 2.2, 3.9, 5.2], "optB88-vdW": [0.72, 0.8, 3.9, 5.3, 6.4], "RPBE": [0.69, 0.77, 4.2, 5.6, 6.7], "bonds_at_the_saddle": "Ti–Br 4.21 Å", "log10_prefactor": 12.4}, {"step": "AlH2* → AlH* + H*", "times": "7", "note": "Its lowest proposed path had no saddle. Any further barrier is the height of a pose on that path over the lowest one.", "rev-vdW-DF2": [-0.57, 0.02, 13.0, 13.1, 13.1], "r²SCAN+rVV10": [-0.61, 0.05, 13.0, 13.1, 13.1], "optB88-vdW": [-0.52, 0.06, 13.0, 13.1, 13.1], "RPBE": [-0.46, 0.12, 12.3, 12.6, 12.8], "log10_prefactor": 13.2}, {"step": "TiBr* → Ti* + Br*", "rev-vdW-DF2": [0.86, 0.9, 2.6, 4.3, 5.5], "r²SCAN+rVV10": [0.97, 1.01, 1.5, 3.3, 4.7], "optB88-vdW": [0.87, 0.88, 2.8, 4.5, 5.6], "RPBE": [0.9, 0.9, 3.0, 4.6, 5.7], "bonds_at_the_saddle": "Ti–Br 4.16 Å", "log10_prefactor": 12.2}, {"step": "AlH* + Br* → AlHBr*", "times": "2", "values": "as above"}, {"step": "AlH* → Al* + H*", "times": "3", "rev-vdW-DF2": [0.15, 0.98, 2.7, 4.5, 5.7], "r²SCAN+rVV10": [0.21, 1.08, 1.7, 3.6, 5.0], "optB88-vdW": [0.19, 1.01, 2.4, 4.2, 5.5], "RPBE": [0.26, 1.05, 2.0, 3.9, 5.2], "bonds_at_the_saddle": "Al–H 1.88 Å", "log10_prefactor": 13.1}, {"step": "AlBr* + H* → AlHBr*", "times": "2", "note": "Its lowest proposed path had no saddle. Any further barrier is the height of a pose on that path over the lowest one.", "rev-vdW-DF2": [0.51, 0.57, 7.3, 8.4, 9.1], "r²SCAN+rVV10": [0.55, 0.64, 6.5, 7.8, 8.7], "optB88-vdW": [0.47, 0.57, 7.3, 8.5, 9.2], "RPBE": [0.42, 0.57, 7.3, 8.4, 9.2], "log10_prefactor": 13.4}, {"step": "AlHBr* + H* → AlH2Br*", "times": "4", "rev-vdW-DF2": [0.27, 0.42, 8.4, 9.2, 9.7], "r²SCAN+rVV10": [0.32, 0.46, 7.9, 8.8, 9.4], "optB88-vdW": [0.26, 0.42, 8.4, 9.1, 9.7], "RPBE": [0.3, 0.43, 8.2, 9.0, 9.6], "bonds_at_the_saddle": "Al–H 2.24 Å", "log10_prefactor": 12.8}, {"step": "AlH2Br* → AlH2Br(g)", "times": "4", "rev-vdW-DF2": [2.17, 2.17, -5.1, -1.2, 1.5], "r²SCAN+rVV10": [2.42, 2.42, -7.7, -3.4, -0.4], "optB88-vdW": [2.1, 2.1, -4.3, -0.6, 2.0], "RPBE": [1.61, 1.61, 0.9, 3.7, 5.7], "log10_prefactor": 17.9}, {"step": "2 H* → H2*", "times": "13/2", "rev-vdW-DF2": [1.09, 1.64, -3.6, -0.4, 1.8], "r²SCAN+rVV10": [1.23, 1.78, -5.1, -1.7, 0.7], "optB88-vdW": [1.04, 1.61, -3.3, -0.1, 2.0], "RPBE": [0.81, 1.47, -1.8, 1.0, 3.1], "bonds_at_the_saddle": "H–H 0.78 Å", "log10_prefactor": 14.0}, {"step": "H2* → H2(g)", "times": "13/2", "rev-vdW-DF2": [0.05, 0.05, 11.7, 11.6, 11.5], "r²SCAN+rVV10": [0.04, 0.04, 11.8, 11.7, 11.6], "optB88-vdW": [0.06, 0.06, 11.6, 11.5, 11.5], "RPBE": [0.0, 0.0, 12.2, 12.0, 11.9], "log10_prefactor": 12.0}, {"step": "Ti* → Ti(s)", "reaction_energy_eV": {"rev-vdW-DF2": -0.58, "r²SCAN+rVV10": -0.61, "optB88-vdW": -0.57, "RPBE": -0.46}}, {"step": "1/3 Ti(s) + Al* → 1/3 Al3Ti(s)", "times": "3", "reaction_energy_eV": {"rev-vdW-DF2": -0.77, "r²SCAN+rVV10": -0.89, "optB88-vdW": -0.74, "RPBE": -0.82}}]}]}, "competing_reactions": {"fastest_steps_of_each_reactant_and_ligand": {"TiBr4*": [{"step": "TiBr4* + Al* → TiBr3* + AlBr*", "rev-vdW-DF2": [-0.52, 0.08, 11.6, 11.8, 11.9], "r²SCAN+rVV10": [-0.61, 0.11, 11.4, 11.6, 11.7], "optB88-vdW": [-0.52, 0.1, 11.4, 11.6, 11.8], "RPBE": [-0.79, 0.14, 11.0, 11.2, 11.4], "bonds_at_the_saddle": "Ti–Br 2.78 Å, Br–Al 2.83 Å", "log10_prefactor": 12.5}, {"step": "TiBr4* + AlH2* → TiBr3* + AlH2Br*", "rev-vdW-DF2": [-0.15, 0.27, 9.8, 10.3, 10.7], "r²SCAN+rVV10": [-0.14, 0.27, 9.8, 10.3, 10.7], "optB88-vdW": [-0.13, 0.28, 9.7, 10.2, 10.6], "RPBE": [-0.27, 0.31, 9.4, 10.0, 10.4], "bonds_at_the_saddle": "Ti–Br 3.37 Å, Br–Al 2.51 Å", "log10_prefactor": 12.7}, {"step": "TiBr4* → TiBr3* + Br*", "values": "as above"}, {"step": "TiBr4* → TiBr4(g)", "rev-vdW-DF2": [2.39, 2.39, -7.3, -3.0, -0.1], "r²SCAN+rVV10": [2.56, 2.56, -9.1, -4.5, -1.3], "optB88-vdW": [2.42, 2.42, -7.6, -3.3, -0.3], "RPBE": [1.18, 1.18, 5.6, 7.6, 9.0], "log10_prefactor": 18.0}], "AlH3(N(CH3)3)*": [{"step": "AlH3(N(CH3)3)* → AlH2(N(CH3)3)* + H*", "values": "as above"}, {"step": "AlH3(N(CH3)3)* → AlH3* + N(CH3)3*", "rev-vdW-DF2": [0.22, 1.01, 2.7, 4.5, 5.8], "r²SCAN+rVV10": [0.3, 1.14, 1.4, 3.4, 4.8], "optB88-vdW": [0.22, 0.97, 3.2, 4.9, 6.1], "RPBE": [0.23, 0.82, 4.8, 6.3, 7.2], "bonds_at_the_saddle": "Al–N 3.24 Å", "log10_prefactor": 13.4}, {"step": "AlH3(N(CH3)3)* → AlH3(N(CH3)3)(g)", "rev-vdW-DF2": [1.9, 1.9, -1.9, 1.5, 3.9], "r²SCAN+rVV10": [2.16, 2.16, -4.6, -0.8, 1.9], "optB88-vdW": [1.82, 1.82, -1.0, 2.2, 4.5], "RPBE": [1.03, 1.03, 7.4, 9.2, 10.4], "log10_prefactor": 18.2}], "N(CH3)3*": [{"step": "N(CH3)3* → N(CH3)3(g)", "values": "as above"}, {"step": "N(CH3)3* → CH3N(CH2)CH3* + H*", "rev-vdW-DF2": [0.03, 1.58, -2.2, 0.4, 2.3], "r²SCAN+rVV10": [0.04, 1.67, -3.2, -0.5, 1.5], "optB88-vdW": [0.02, 1.64, -2.9, -0.2, 1.7], "RPBE": [0.24, 1.82, -4.8, -1.7, 0.4], "bonds_at_the_saddle": "C–H 1.55 Å", "log10_prefactor": 14.2}]}, "the_precursor_alone": {"about": "One dose and purge of the precursor on the clean face at 400 °C, in rev-vdW-DF2's simulation.", "gases_given_off_less_taken_up_per_nm2": {"TiBr3(g)": 54, "TiBr4(g)": -46, "AlBr3(g)": 7.4, "AlBr(g)": 0.12}, "left_on_each_nm2": {"Br*": 1.5}, "one_of_its_routes": "1/6 TiAl(s) + TiBr4(g) → 1/6 AlBr3(g) + 7/6 TiBr3(g)", "steps": [{"step": "TiBr4(g) → TiBr4*", "values": "as above"}, {"step": "TiBr4* → TiBr3* + Br*", "values": "as above"}, {"step": "TiBr3* → TiBr3(g)", "times": "7/6", "rev-vdW-DF2": [2.85, 2.85, -11.7, -6.6, -3.1], "r²SCAN+rVV10": [2.78, 2.78, -11.1, -6.1, -2.6], "optB88-vdW": [2.82, 2.82, -11.5, -6.4, -2.9], "RPBE": [1.8, 1.8, -0.6, 2.5, 4.7], "log10_prefactor": 18.4}, {"step": "TiAl(s) → Ti(s) + Al*", "times": "1/6", "reaction_energy_eV": {"rev-vdW-DF2": 1.06, "r²SCAN+rVV10": 1.22, "optB88-vdW": 1.03, "RPBE": 1.1}}, {"step": "Ti(s) → Ti*", "times": "1/6", "reaction_energy_eV": {"rev-vdW-DF2": 0.58, "r²SCAN+rVV10": 0.61, "optB88-vdW": 0.57, "RPBE": 0.46}}, {"step": "Al* + Br* → AlBr*", "times": "1/6", "rev-vdW-DF2": [-0.79, 0.08, 11.3, 11.4, 11.5], "r²SCAN+rVV10": [-0.95, 0.09, 11.1, 11.3, 11.4], "optB88-vdW": [-0.79, 0.07, 11.3, 11.5, 11.6], "RPBE": [-0.89, 0.09, 11.2, 11.3, 11.5], "bonds_at_the_saddle": "Al–Br 3.62 Å", "log10_prefactor": 12.1}, {"step": "AlBr* + Br* → AlBr2*", "times": "1/6", "rev-vdW-DF2": [-0.22, 0.08, 11.4, 11.6, 11.7], "r²SCAN+rVV10": [-0.24, 0.09, 11.3, 11.5, 11.6], "optB88-vdW": [-0.21, 0.07, 11.5, 11.6, 11.7], "RPBE": [-0.18, 0.11, 11.1, 11.3, 11.4], "bonds_at_the_saddle": "Al–Br 3.27 Å", "log10_prefactor": 12.2}, {"step": "AlBr2* + Br* → AlBr3*", "times": "1/6", "rev-vdW-DF2": [-0.03, 0.05, 11.7, 11.8, 11.8], "r²SCAN+rVV10": [-0.06, 0.05, 11.7, 11.8, 11.8], "optB88-vdW": [-0.03, 0.04, 11.7, 11.8, 11.9], "RPBE": [0.03, 0.12, 10.9, 11.1, 11.3], "bonds_at_the_saddle": "Al–Br 3.06 Å", "log10_prefactor": 12.2}, {"step": "AlBr3* → AlBr3(g)", "times": "1/6", "rev-vdW-DF2": [2.12, 2.12, -5.0, -1.3, 1.3], "r²SCAN+rVV10": [2.23, 2.23, -6.2, -2.3, 0.5], "optB88-vdW": [2.1, 2.1, -4.8, -1.1, 1.4], "RPBE": [1.25, 1.25, 4.2, 6.3, 7.8], "log10_prefactor": 17.3}, {"step": "Ti* + Br* → TiBr*", "times": "1/6", "rev-vdW-DF2": [-0.86, 0.04, 11.9, 11.9, 12.0], "r²SCAN+rVV10": [-0.97, 0.04, 11.8, 11.9, 12.0], "optB88-vdW": [-0.87, 0.01, 12.1, 12.1, 12.2], "RPBE": [-0.9, 0.0, 12.6, 12.5, 12.5], "bonds_at_the_saddle": "Ti–Br 4.16 Å", "log10_prefactor": 12.3}, {"step": "TiBr* + Br* → TiBr2*", "times": "1/6", "rev-vdW-DF2": [-0.72, 0.1, 11.1, 11.3, 11.4], "r²SCAN+rVV10": [-0.85, 0.11, 11.0, 11.2, 11.3], "optB88-vdW": [-0.72, 0.08, 11.3, 11.4, 11.6], "RPBE": [-0.69, 0.08, 11.3, 11.4, 11.6], "bonds_at_the_saddle": "Ti–Br 4.21 Å", "log10_prefactor": 12.2}, {"step": "TiBr2* + Br* → TiBr3*", "times": "1/6", "rev-vdW-DF2": [-0.26, 0.09, 11.2, 11.3, 11.5], "r²SCAN+rVV10": [-0.3, 0.1, 11.1, 11.3, 11.4], "optB88-vdW": [-0.25, 0.06, 11.5, 11.6, 11.7], "RPBE": [-0.16, 0.06, 11.5, 11.6, 11.7], "bonds_at_the_saddle": "Ti–Br 4.32 Å", "log10_prefactor": 12.2}]}, "by_thermodynamics": {"about": "Each reactant's most favourable overall reaction by itself or with the film, whatever its rate, among the calculated solids and this network's gases, by rev-vdW-DF2's free energy at 300 °C.", "TiBr4": "none", "AlH3(N(CH3)3)": {"reaction": "23 TiAl(s) + AlH3(N(CH3)3)(g) → 12 TiAl2(s) + Ti2N(s) + 6 TiH2(s) + 3 TiC(s)", "electronic energy, and free energy at 200, 300 and 400 °C with each gas at 1 bar, in eV": {"rev-vdW-DF2": [-14.9, -13.68, -13.28, -12.91], "r²SCAN+rVV10": [-15.83, -14.61, -14.22, -13.84], "optB88-vdW": [-14.8, -13.59, -13.19, -12.82], "RPBE": [-11.06, -9.85, -9.45, -9.08]}, "agreement": "The functionals agree on the sign at 300 °C, where they differ by up to 4.77 eV, or 38% of its mean size."}}, "decomposition_in_the_gas": {"method": "Single points in Gaussian bases in our DFT code, on PBE0-D3(BJ) structures, for the single steps that a search with the learned potential OrbMol-v2 found likeliest. Saddles have transition-state theory's rates, and bonds that break without one a ceiling, from rejoining at every collision. The rates are for 10 Pa of the vapour in 100 Pa of N2, and are forward ones alone, so less is lost where the products rejoin. Surfaces, chains and routes of several steps aren't counted, and can be far faster. Against 5 measured rates of silanes' and aluminium alkyls' eliminations at high pressure, the rates were off by a mean factor of 18.1 in ωB97M-V, 19.8 in PBE0-D3(BJ) and 86.0 in r²SCAN-D4. As free-energy barriers, in ωB97M-V, 8 differences between them of over 0.2 eV (0.68 on average) were 29% off, and 100% had the right sign. So ωB97M-V missed our pass mark (tenfold, with differences under 50% off and 85% right in sign). No transition metal's rate was checked, nor the slowing at low pressure. These rates aren't in the simulation.", "TiBr4": {"fastest_at_400_°C": "TiBr4 → TiBr3 + Br", "doubts": ["Some of these results are doubtful; see the notes after them."], "log10 of a ceiling on the calculated channels' forward rate per second at 200, 300 and 400 °C": {"ωB97M-V": [-13.8, -9.1, -5.9], "PBE0-D3(BJ)": [-16.9, -11.6, -7.9], "r²SCAN-D4": [-20.5, -14.4, -10.3], "ωB97M(2)": [-18.9, -13.2, -9.3], "CCSD(T)": [-18.2, -12.6, -8.8]}, "notes_on_the_results": {"doubts": ["ωB97M-V's energy of TiBr4 → TiBr3 + Br is 44 kJ/mol below CCSD(T)'s 334 (both electronic), so the main value is unsure."]}}, "AlH3(N(CH3)3)": {"fastest_at_400_°C": "AlH3(N(CH3)3) → AlH3 + N(CH3)3", "log10 of a ceiling on the calculated channels' forward rate per second at 200, 300 and 400 °C": {"ωB97M-V": [2.3, 4.2, 5.3], "PBE0-D3(BJ)": [2.3, 4.2, 5.3], "r²SCAN-D4": [2.0, 4.1, 5.2], "ωB97M(2)": [2.2, 4.2, 5.3], "CCSD(T)": [2.1, 4.1, 5.3]}}}}, "simulated_growth": {"about": "Simulated every 25 °C. Growth is the metal's atoms a nm² in the last cycle, and counts from 0.15. It's unlimited, as in chemical vapour deposition, if it's over 30 or if a dose of the precursor by itself still deposits over a quarter as much after 200 to 1,900 s of it, on the shared steps, which lack any traps or routes that this cycle's add. That deposit may then still be changing, by tenfold or more. What one reactant deposits otherwise is named at about that share, and etching is a net loss of the metal. Such rates assume an endless supply of gas. Self-limited growth needn't be saturated, since the cycle may clear the residues that stop a reactant by itself. A window is where growth is self-limited, the metal's share of the deposit is within 9 at.% of the film's, the precursor doesn't go on depositing with its residues, and no foreign solid is named. One is named only if it's favoured at the end of every dose (in unlimited growth, of the precursor's), among the elements and the incomplete set of compounds, nearly all binary, that were calculated. The face also has to hold over one atom a nm² of each of its foreign elements, even if only in whole ligands, so a solid may be favoured within a window too. Of several, the one that gains most for each of its atoms is named, though another may be more stable. All four functionals put every checked deposition from a halide, a carbonyl or RuO4 too far uphill, by about half of its enthalpy's mean size, so a lack of growth, or etching, may be false even where they agree.", "doubt": "No calculated solid limits how fast AlH3 and AlH2Br can leave, so that volatility is assumed. TiBr3 leaves as fast as its vapour pressure in the model allows at 175 to 200 °C in rev-vdW-DF2; 200 to 275 °C in r²SCAN+rVV10; 200 to 250 °C in optB88-vdW. That rate is an upper bound, and the pressure can be several powers of ten off, so any etching, onset or end of growth there is unsure. In rev-vdW-DF2 at 250 to 400 °C a dose converts or removes nearly all of the main solid in the one layer within reach, so with a deeper reach it might go on.", "rev-vdW-DF2": {"outcomes": {"50 °C": "no growth of TiAl, with solid TiH2 favoured", "75 °C": "no growth of TiAl; the co-reactant by itself, from the clean face, goes on depositing its own metal", "100 to 125 °C": "the cycles deposit an excess of the co-reactant's metal; the co-reactant by itself, from the clean face, goes on depositing its own metal", "150 to 225 °C": "the cycles deposit an excess of the co-reactant's metal, off the film's composition; the co-reactant by itself, from the clean face, goes on depositing its own metal", "250 to 400 °C": "the cycles deposit an excess of the co-reactant's metal, off the film's composition; a dose converts or removes nearly all of the main solid within reach, so the amounts may depend on that assumed depth; the co-reactant by itself, from the clean face, goes on depositing its own metal", "425 °C": "the cycles deposit an excess of the co-reactant's metal; the co-reactant by itself, from the clean face, goes on depositing its own metal", "450 to 650 °C": "the cycles deposit an excess of the co-reactant's metal; a dose converts or removes nearly all of the main solid within reach, so the amounts may depend on that assumed depth; the co-reactant by itself, from the clean face, goes on depositing its own metal"}, "°C": [100, 150, 200, 250, 300, 350, 400], "Ti in a cycle": [0.013, 0.17, 2.1, 7.8, 11, 10, 0.75], "Al in a cycle": [6.4, 170, 2300, 21000, 130000, 550000, 1800000], "Ti from the precursor alone": [0, -0.1, -0.099, "etches all within reach", "etches all within reach", "etches all within reach", "etches all within reach"], "atoms from AlH3(N(CH3)3) alone, in one dose after a long exposure of the clean face": [7.8, 200, 2400, 21000, 130000, 550000, 1800000], "at_75_°C_where_the_cycles_give_no_growth": {"left_on_each_nm2": {"Al*": 18, "H*": 17, "AlH3Br*": 3.5, "TiHBr3*": 2.3}, "most_limiting_step": "AlH2Br* → AlH2Br(g), in the dose and purge of TiBr4. Its barrier on the bare face is 2.17 eV. Made ten times faster both ways, it raises the growth a few cycles later from 0.0024 to 0.0059, the most of 16 tried that pile up no residue. Over the last 20 of 200 more cycles the mean growth is 0.015 with that haste, and 0.0024 without."}}, "r²SCAN+rVV10": {"outcomes": {"50 to 75 °C": "no growth of TiAl, with solid TiH2 favoured", "100 °C": "no growth of TiAl; the co-reactant by itself, from the clean face, goes on depositing its own metal", "125 to 200 °C": "the cycles deposit an excess of the co-reactant's metal; the co-reactant by itself, from the clean face, goes on depositing its own metal", "225 to 250 °C": "the cycles deposit an excess of the co-reactant's metal, off the film's composition; the co-reactant by itself, from the clean face, goes on depositing its own metal", "275 to 350 °C": "the cycles deposit an excess of the co-reactant's metal, off the film's composition; a dose converts or removes nearly all of the main solid within reach, so the amounts may depend on that assumed depth; the co-reactant by itself, from the clean face, goes on depositing its own metal", "375 to 650 °C": "the cycles deposit an excess of the co-reactant's metal; a dose converts or removes nearly all of the main solid within reach, so the amounts may depend on that assumed depth; the co-reactant by itself, from the clean face, goes on depositing its own metal"}, "°C": [100, 150, 200, 250, 300, 350, 400], "Ti in a cycle": [0, 0, 1.6, 0.5, 0], "Al in a cycle": [0.42, 26, 430, 4400, 31000, 150000, 570000], "Ti from the precursor alone": [0, 0, -0.057, "etches all within reach", "etches all within reach", "etches all within reach", "etches all within reach"], "atoms from AlH3(N(CH3)3) alone, in one dose after a long exposure of the clean face": [0.56, 32, 550, 4500, 31000, 150000, 570000], "at_100_°C_where_the_cycles_give_no_growth": {"left_on_each_nm2": {"Al*": 18, "H*": 18, "AlH3Br*": 3.4, "TiHBr3*": 2.0}, "most_limiting_step": "None was found within a few cycles, but making AlH2Br* → AlH2Br(g) ten times faster both ways helps later. Over the last 20 of 200 more cycles the mean growth is 0.0014 with that haste, and 0.0005 without. No other step was followed so long."}}, "optB88-vdW": {"outcomes": {"50 °C": "no growth of TiAl, with solid TiH2 favoured", "75 °C": "no growth of TiAl, with solid AlH3 (which is unstable to its elements at 300 °C, and so stands for an impure film) favoured; the co-reactant by itself, from the clean face, goes on depositing its own metal", "100 to 125 °C": "the cycles deposit an excess of the co-reactant's metal; the co-reactant by itself, from the clean face, goes on depositing its own metal", "150 to 200 °C": "the cycles deposit an excess of the co-reactant's metal, off the film's composition; the co-reactant by itself, from the clean face, goes on depositing its own metal", "225 to 375 °C": "the cycles deposit an excess of the co-reactant's metal, off the film's composition; a dose converts or removes nearly all of the main solid within reach, so the amounts may depend on that assumed depth; the co-reactant by itself, from the clean face, goes on depositing its own metal", "400 to 650 °C": "the cycles deposit an excess of the co-reactant's metal; a dose converts or removes nearly all of the main solid within reach, so the amounts may depend on that assumed depth; the co-reactant by itself, from the clean face, goes on depositing its own metal"}, "°C": [100, 150, 200, 250, 300, 350, 400], "Ti in a cycle": [0.041, 0.4, 3.6, 9.6, 12, 4.7, 0], "Al in a cycle": [2.3, 61, 910, 9000, 60000, 290000, 960000], "Ti from the precursor alone": [0, -0.1, -0.011, "etches all within reach", "etches all within reach", "etches all within reach", "etches all within reach"], "atoms from AlH3(N(CH3)3) alone, in one dose after a long exposure of the clean face": [2.6, 62, 920, 9000, 60000, 290000, 960000], "still_changing_in_the_last_cycle": "75 °C", "at_75_°C_where_the_cycles_give_no_growth": {"left_on_each_nm2": {"Al*": 18, "H*": 16, "AlH3Br*": 3.0, "TiHBr3*": 2.0}, "most_limiting_step": "AlH2Br* → AlH2Br(g), in the dose and purge of TiBr4. Its barrier on the bare face is 2.10 eV. Made ten times faster both ways, it raises the growth a few cycles later from 0.0089 to 0.036, the most of 17 tried that pile up no residue. Over the last 20 of 200 more cycles the mean growth is 0.05 with that haste, and 0.01 without."}}, "RPBE": {"outcomes": {"50 °C": "no growth of TiAl, with solid TiH2 favoured", "75 °C": "no growth of TiAl", "100 °C": "no growth of TiAl; the co-reactant by itself, from the clean face, goes on depositing its own metal", "125 °C": "growth, off the film's composition; the co-reactant by itself, from the clean face, goes on depositing its own metal", "150 °C": "growth, off the film's composition; a dose converts or removes nearly all of the main solid within reach, so the amounts may depend on that assumed depth; the co-reactant by itself, from the clean face, goes on depositing its own metal", "175 to 225 °C": "the cycles deposit an excess of the co-reactant's metal, off the film's composition; a dose converts or removes nearly all of the main solid within reach, so the amounts may depend on that assumed depth; the co-reactant by itself, from the clean face, goes on depositing its own metal", "250 to 650 °C": "the cycles deposit an excess of the co-reactant's metal; a dose converts or removes nearly all of the main solid within reach, so the amounts may depend on that assumed depth; the co-reactant by itself, from the clean face, goes on depositing its own metal"}, "°C": [100, 150, 200, 250, 300, 350, 400], "Ti in a cycle": [0.057, 2.8, 3.9, 0, 0, 0, 0], "Al in a cycle": [0.18, 27, 400, 3100, 15000, 52000, 140000], "Ti from the precursor alone": [-0.049, "etches all within reach", "etches all within reach", "etches all within reach", "etches all within reach", "etches all within reach", "etches all within reach"], "atoms from AlH3(N(CH3)3) alone, in one dose after a long exposure of the clean face": [1.1, 37, 410, 3100, 15000, 52000, 140000], "still_changing_in_the_last_cycle": "50 °C", "at_100_°C_where_the_cycles_give_no_growth": {"left_on_each_nm2": {"Al*": 18, "H*": 10, "AlH*": 6.3, "TiBr2*": 3.2}, "most_limiting_step": "TiBr* → Ti* + Br*, in the dose and purge of AlH3(N(CH3)3). Its barrier on the bare face is 0.90 eV. Made ten times faster both ways, it raises the growth a few cycles later from 0.057 to 0.52, the most of 18 tried that pile up no residue. Over the last 20 of 200 more cycles the mean growth is 0.52 with that haste, and 0.057 without. It makes a bare adatom, which real growth may not need."}}, "rev-vdW-DF2, if every adsorbate crowds every other": {"50 °C": "no growth of TiAl, with solid TiH2 favoured", "75 °C": "no growth of TiAl; the co-reactant by itself, from the clean face, goes on depositing its own metal", "100 °C": "the cycles deposit an excess of the co-reactant's metal; the co-reactant by itself, from the clean face, goes on depositing its own metal", "125 °C": "growth, off the film's composition; the co-reactant by itself, from the clean face, goes on depositing its own metal", "150 to 250 °C": "the cycles deposit an excess of the co-reactant's metal, off the film's composition; the co-reactant by itself, from the clean face, goes on depositing its own metal", "275 to 375 °C": "the cycles deposit an excess of the co-reactant's metal, off the film's composition; a dose converts or removes nearly all of the main solid within reach, so the amounts may depend on that assumed depth; the co-reactant by itself, from the clean face, goes on depositing its own metal", "400 °C": "the cycles deposit an excess of the co-reactant's metal; a dose converts or removes nearly all of the main solid within reach, so the amounts may depend on that assumed depth; the co-reactant by itself, from the clean face, goes on depositing its own metal", "425 °C": "the cycles deposit an excess of the co-reactant's metal; the co-reactant by itself, from the clean face, goes on depositing its own metal", "450 to 650 °C": "the cycles deposit an excess of the co-reactant's metal; a dose converts or removes nearly all of the main solid within reach, so the amounts may depend on that assumed depth; the co-reactant by itself, from the clean face, goes on depositing its own metal"}, "rev-vdW-DF2, if a metal atom can join or leave the film with one halogen, as at a kink": {"50 °C": "no growth of TiAl, with solid TiH2 favoured", "75 °C": "no growth of TiAl; the co-reactant by itself, from the clean face, goes on depositing its own metal", "100 °C": "the cycles deposit an excess of the co-reactant's metal; the co-reactant by itself, from the clean face, goes on depositing its own metal", "125 °C": "growth, off the film's composition; the co-reactant by itself, from the clean face, goes on depositing its own metal", "150 to 400 °C": "the cycles deposit an excess of the co-reactant's metal, off the film's composition; a dose converts or removes nearly all of the main solid within reach, so the amounts may depend on that assumed depth; the co-reactant by itself, from the clean face, goes on depositing its own metal", "425 to 650 °C": "the cycles deposit an excess of the co-reactant's metal; a dose converts or removes nearly all of the main solid within reach, so the amounts may depend on that assumed depth; the co-reactant by itself, from the clean face, goes on depositing its own metal"}}, "one_simulated_cycle": {"about": "Cycle 12 of rev-vdW-DF2's simulation at 150 °C, on each nm². Only the largest amounts are given.", "doses": [{"dose": "TiBr4", "gases_given_off_less_taken_up": {"H2(g)": 1.8, "TiBr4(g)": -0.42, "TiBr3(g)": 0.022, "AlHBr2(g)": 0.0097, "AlH2Br(g)": 0.009}, "left_after_its_purge": {"Al*": 18, "H*": 7.9, "AlH*": 3.5, "AlBr*": 2.8, "TiHBr3*": 1.6, "TiBr2*": 1.3}, "change_in_solids": {"Al(s)": -0.34, "Al3Ti(s)": 0.1}}, {"dose": "AlH3(N(CH3)3)", "gases_given_off_less_taken_up": {"H2(g)": 260, "AlH3(N(CH3)3)(g)": -230, "N(CH3)3(g)": 230, "AlH3(g)": 60, "AlH2Br(g)": 0.66, "TiBr4(g)": 0.23}, "left_after_its_purge": {"Al*": 18, "H*": 8.7, "AlH*": 5.4, "TiHBr3*": 2.5, "AlBr*": 0.94, "TiBr2*": 0.093}, "change_in_solids": {"Al(s)": 170, "Al3Ti(s)": 0.063}}]}, "simulated_window_up_to_400_°C": {"rev-vdW-DF2": "none", "r²SCAN+rVV10": "none", "optB88-vdW": "none", "RPBE": "none", "agreement": "No functional has one.", "rev-vdW-DF2, if every adsorbate crowds every other": "none", "rev-vdW-DF2, if a metal atom can join or leave the film with one halogen, as at a kink": "none"}}